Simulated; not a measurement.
{"material": "amorphous SiO₂/largely crystalline HfO₂ with an oxide layer of 75% Ac and 25% Sr", "family": "dipole layers between amorphous silica and largely crystalline hafnia", "design": {"dopant": "Ac", "codopant": "Sr", "share": 25}, "added_cations_1e14_per_cm2": {"Ac": 5.44, "Sr": 1.81}, "method": "Learned potentials made this structure. NEP89 quenched the two films, and PET-MAD relaxed them, and then, with every mass set to 25 u, melted the middle of the stack at 5000 K, held it at 3200 K for 4.5 ps, cooled it to 1400 K in 9 ps and then to 100 K, and relaxed it. r²SCAN in our DFT code at 500 eV (PAW, Γ point, dipole correction) then relaxed it for up to 12 steps, towards 0.12 eV/Å. Atoms tagged 0 stayed where the potentials put them, and those tagged 2 moved as one body. The undoped stacks' and crystalline oxides' values were calculated beforehand in our DFT code, with the same PAW files. A threshold shift is the vacuum step of a blank, which is the same stack with a layer of HfO₂, less this stack's.", "check_against_measurements": {"summary": "This method missed its check against measured shifts twice. At first, against the stack with no layer, only three of La, Al, Y, Mg and Sc had the right sign, where four were asked. The blank was brought in after that, and Ti, Ta, Sr and three lanthanides were tried, the last with Y standing in for them in the melt. Differences between layers were then 0.32 V off (root mean square), where 0.25 was allowed and predicting no change gives 0.44. Against the blank, ten of the 11 shifts were too negative, and two of the three measured as positive weren't reproduced. The most negative shift was about twice the largest reported for it, and for the four new elements with negative measured shifts, differences were no better than predicting none. So the check supports a large change's direction, and not its size. Most measured doses are unknown, and two values are inferred from abstracts. The other elements, and the gap, thickness and energy, are unchecked.", "properties": {"threshold shift": {"bar": "missed, with differences between layers 0.32 V off, where 0.25 was allowed and predicting no change gives 0.44, and two of three measured positive shifts not reproduced", "least_change_taken_as_resolved": "0.75 V"}}}, "limits": "There is no silicon channel, gate metal or fixed charge, and the layer was put at the interface by hand. The potentials have no explicit long-range electrostatics. PET-MAD's energies favour large dipoles more than r²SCAN's do, so it probably exaggerates differences between layers. The slab's free faces can set its gap. The melt's height is fixed by an assumed volume for each oxide, which the added thickness mostly repeats.", "zero_of_the_shifts": "The blank only adds HfO₂ to HfO₂, which should shift nothing, yet its vacuum step lies 0.26 ± 0.05 V from that of the stack with no layer, for an unknown cause. So the zero of these shifts is unsure by about that much, and those from the blank were mostly more negative than the measured ones.", "cells": 128, "threshold_shift_V": {"mean": -0.721, "standard_error": 0.079}, "added_thickness_angstrom": {"mean": 3.143, "standard_error": 0.024}, "slab_gap_r2SCAN_plus_HSE06_opening_eV": {"mean": 4.738, "standard_error": 0.039}, "energy_per_cation_from_crystalline_oxide_eV": {"mean": -0.773, "standard_error": 0.029}, "single_cells_shifts_V": [-0.93, -1.34, -2.38, -2.08, -1.31, 1.49, -1.82, -2.19, -0.62, -1.07, -1.25, -0.75, -1.01, -0.29, 0.0, 0.54, -2.42, -1.52, 1.64, -0.63, 0.0, 0.3, -0.21, -1.33, -0.3, -0.49, -2.11, -0.64, -0.16, 0.08, -0.44, -0.85, -0.51, -1.78, -1.01, 0.18, -0.23, -0.7, 1.07, -0.73, -0.92, -0.8, -0.45, -1.03, -0.97, -0.26, 0.53, -1.25, -1.05, -0.63, -1.87, -1.4, -1.37, -0.78, -1.24, -0.74, -1.52, -0.62, -0.05, 0.28, -0.25, -0.61, -1.14, -1.69, -2.23, -1.46, -0.34, -2.03, -1.02, -2.28, -0.54, -0.05, 0.82, -0.51, -1.78, -1.66, -0.3, 0.43, -2.06, -1.11, -0.87, -0.24, -1.11, -1.77, -0.26, -2.02, 0.32, 0.23, -1.66, -1.13, 0.24, 1.01, 0.55, 0.1, 0.06, 0.34, -1.15, -1.34, -0.31, -1.05, -3.08, -0.96, -0.45, -0.93, -0.34, -1.39, -0.84, -1.42, 0.34, 0.52, 0.32, -1.41, -0.44, -0.91, -1.74, -1.6, -0.25, -1.23, -0.11, -0.78, -0.08, -0.39, 1.3, 1.5, -1.49, 0.31, -1.75, -1.15], "report": "Means over 128 cells, each ± its standard error. Learned potentials melted, quenched and relaxed them, and r²SCAN relaxed their middles further.\nThreshold shift from the blank: −0.72 ± 0.08 V. Single cells scatter by 0.90 V, with quartiles of −1.34, −0.76 and −0.20 V.\nThat is a dipole of −0.26 ± 0.03 D for each added cation, counted positive where the hafnia's side is positive.\nFrom the stack with no layer, the shift would be −0.46 ± 0.08 V. The check against measurements didn't settle which zero is better.\nFormal ionic charges on the same atoms, with no electronic screening, would give −0.10 ± 0.34 V from the blank.\nIn 4 of the cells, HSE06 at fixed atoms moves the shift by −0.02 ± 0.01 V. That isn't included.\nNo measured shift was compared for Ac.\nMeasured with Sr alone, in other stacks: the most negative of five caps of unknown dose (Kirsch et al., Applied Physics Letters, 2008), whose shifts were 0.25 to 0.6 V in size (Sivasubramani et al., VLSI Symposium 2007).\nAc: effective coordination number 5.7, with Ac–O bonds of 2.54 Å. Of its oxygens, 45% also bind Si and 59% Hf. Its depths have a standard deviation of 2.2 Å.\nSr: effective coordination number 5.2, with Sr–O bonds of 2.53 Å. Of its oxygens, 58% also bind Si and 46% Hf. Its depths have a standard deviation of 2.2 Å.\nAgainst the stack with no layer, Si–O–Si bridges change by −2.3 ± 0.2 a cell, and oxygens on just one Si by +4.7 ± 0.3. Against the blank, whose HfO₂ itself opens about two bridges, they change by −0.3 ± 0.2 and +0.6 ± 0.3.\nThickness added to the stack with no layer: +3.14 ± 0.02 Å. The melt was held 3.19 Å taller, by an assumed 43.9 Å³ for each added cation with its oxygen, so this thickness mostly repeats an input.\nGap of the whole slab: 4.74 ± 0.04 eV, against 5.09 in the blank. It is r²SCAN's mean of 3.78 eV, plus the 0.95 eV that HSE06 adds in 4 of the cells.\nIn r²SCAN the highest filled state lies 93% on O, with 17% in the two unmelted outer layers. In r²SCAN the lowest empty state lies 53% on O, 32% on Hf, 8% on Si, 6% on Ac, with 57% in the two unmelted outer layers. A state's shares are as our DFT code divides it among the atoms, and another division would give other shares.\nEnergy to take in a cation from Ac₂O₃ (space group 164, relaxed in r²SCAN in VASP) and SrO (space group 225, relaxed in r²SCAN in VASP): −0.77 ± 0.03 eV. It includes what the fast quench leaves in the glass.\nr²SCAN's root mean square force on the melted atoms was 0.41 eV/Å before it relaxed them. The largest force left in a cell has a median of 0.11 eV/Å, and is at most 1.63.", "run_times": ["melt and quench of 2 cells with the learned potential PET-MAD, 64 runs (163 atoms): 2,123 to 6,211 s each on 4 vCPUs (AMD EPYC, Intel Xeon).", "r²SCAN relaxation in our DFT code, 128 runs (163 atoms): 343 to 2,501 s each on 16 vCPUs (AMD EPYC, Intel Xeon).", "HSE06 single point in our DFT code, 4 runs (163 atoms): 776 to 2,224 s each on 16 vCPUs (AMD EPYC, Intel Xeon)."]}